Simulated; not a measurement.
{"formula": "Sr2Pt4GaSi3", "space_group": "P-4m2", "property": "Bader charges", "method": {"name": "r²SCAN, with Bader's analysis of the density", "program": "our DFT code", "known_error": "In our tests on over 100 crystals, our DFT code's and VASP's mean charges of an element differed by 0.01 e in the median, and by about 0.3 e at most, in perchlorates, where our DFT code's match a calculation with all the electrons."}, "notes": ["Sites are numbered by element in the order of the structure's list, and are given only where an element's atoms differ by 0.05 e or more.", "A Bader charge is not an oxidation state: in a salt it's usually smaller, and in an alloy it also counts how the atoms share the space.", "Our own script averages the atoms' charges, and gives any maximum of the density on a bond between two like atoms of a non-metal or metalloid to those atoms.", "Electrons between the atoms, as in an electride, count as an atom's unless the density has a maximum there.", "The values leave out spin–orbit coupling."], "values": {"mean_charges_e": {"Sr": 1.41, "Pt": -1.39, "Ga": 0.55, "Si": 0.73}, "charges_of_unlike_sites_e": {"Pt1": -1.19, "Pt2": -1.21, "Pt3": -1.58, "Si1": 0.52, "Si2": 0.83}, "mean_basin_volumes_Å3": {"Sr": 16.8, "Pt": 24.5, "Ga": 13.9, "Si": 13.6}}, "structure": {"cell": {"a": 4.331, "c": 9.933}, "sites": [["Sr", "2g", 0, 0.5, 0.2522], ["Pt", "1a", 0, 0, 0], ["Pt", "1b", 0.5, 0.5, 0], ["Pt", "2g", 0, 0.5, 0.6307], ["Ga", "1c", 0.5, 0.5, 0.5], ["Si", "1d", 0, 0, 0.5], ["Si", "2g", 0, 0.5, 0.8766]], "relaxed_in": "r²SCAN", "starting_structure": "a calculated one from the Alexandria database"}, "ground_state": {"method": "r²SCAN", "program": "our DFT code", "energy_above_hull_meV_per_atom": 20, "magnetic_order": "none"}, "run_times": {"this_property": ["Our DFT code, r²SCAN single point with Bader charges (10 atoms, 486 k-points): 52 s on 4 vCPUs (AMD EPYC)."]}}